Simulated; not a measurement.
{"formula": "VMoAl", "space_group": "Cmcm", "property": "orbital make-up of the electronic states", "method": {"name": "r²SCAN, with Löwdin's projections of the states", "program": "our DFT code", "known_error": "In our tests on 61 crystals, our DFT code and VASP agreed within 0.05 eV on a centre and 1 point on a share nine times in ten, but another choice of orbitals often changes a share by 10 to 60% of itself, and typically moves a centre by 0.1 eV, or by 0.3 for an early metal's d and 0.7 for a metal's p."}, "notes": ["Our DFT code projects the states on free atoms' orbitals, made orthogonal by Löwdin's method, and our own script averages over energy, so counts and shares are approximate.", "A shell's centre is the mean energy of the middle 80% of its filled states, over all its element's atoms, and its marks are the means around their 10% and 90% points. Its count includes its share of the bonds, so a formally empty shell has one too.", "Energies are from the Fermi level, and states are counted down to −17 eV. A shell may have gaps between its marks, so its centre is a mean and needn't be a level. Weight in a distant band can pull a mark far out, and the centre too.", "Densities of states are of both spins, and are converged to about 5%, except beside narrow peaks and in dips. Those at the Fermi level are averaged over about 0.1 eV, so beside a steep edge they take in its tail.", "The rest of the states lies in shells that aren't named, such as most elements' outer s, or in no orbital, as between the atoms. Most metals' empty p shells aren't projected on, so their neighbours' counts and shares take in part of that weight."], "structure": {"cell": {"a": 4.298, "b": 9.35, "c": 4.331}, "sites": [["V", "4c", 0, 0.2492, 0.25], ["Mo", "4c", 0, 0.5944, 0.25], ["Al", "4c", 0, 0.9132, 0.25]], "relaxed_in": "r²SCAN", "starting_structure": "a calculated one from the Alexandria database"}, "values": {"filled_shells": {"V 3d": {"electrons_per_atom": 3.9, "centre_eV": -1.7, "lower_mark_eV": -3.8, "upper_mark_eV": -0.5}, "Mo 4d": {"electrons_per_atom": 5.4, "centre_eV": -2.33, "lower_mark_eV": -4.6, "upper_mark_eV": -0.8}, "Al 3p": {"electrons_per_atom": 2.3, "centre_eV": -3.36, "lower_mark_eV": -6.2, "upper_mark_eV": -1.0}}, "states_at_the_fermi_level_per_eV_per_atom": 0.43, "mean_states_per_eV_per_atom_in_ranges_from_the_fermi_level": {"−1.5 to 0 eV": 0.91, "−0.3 to 0 eV": 0.49, "0 to 0.3 eV": 0.49, "0 to 1.5 eV": 0.69}, "shares_at_the_fermi_level_percent": {"V 3d": 52, "Mo 4d": 29, "Al 3p": 10, "the rest": 8}, "states_at_the_fermi_level_per_eV_per_atom_of_its_element": {"V 3d": 0.68, "Mo 4d": 0.38, "Al 3p": 0.13}}, "ground_state": {"method": "r²SCAN", "program": "our DFT code", "energy_above_hull_meV_per_atom": 56, "magnetic_order": "none"}, "notes_on_the_results": {"notes": ["Within 1.5 eV of the Fermi level the density of states, per eV and atom and averaged over about 0.1 eV, is highest (1.42) at −1.30 eV. It stays above half of that from −2.63 to −0.43 eV, which reaches beyond those 1.5 eV. Within 1.5 eV of the Fermi level it is lowest (0.33) at the upper end of that range."]}, "run_times": {"this_property": ["Our DFT code, r²SCAN single point with density of states (6 atoms, 648 k-points, 4,335-point k-mesh for the density of states): 13 s on 16 vCPUs (Intel Xeon)."]}}